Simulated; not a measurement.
{"material": "amorphous SiO₂/largely crystalline HfO₂ with an oxide layer of 75% Ac and 25% Lu", "family": "dipole layers between amorphous silica and largely crystalline hafnia", "design": {"dopant": "Ac", "codopant": "Lu", "share": 25}, "added_cations_1e14_per_cm2": {"Ac": 5.44, "Lu": 1.81}, "method": "Learned potentials made this structure. NEP89 quenched the two films, and PET-MAD relaxed them, and then, with every mass set to 25 u, melted the middle of the stack at 5000 K, held it at 3200 K for 4.5 ps, cooled it to 1400 K in 9 ps and then to 100 K, and relaxed it. r²SCAN at 500 eV (PAW, Γ point, dipole correction) then relaxed it for up to 12 steps, towards 0.12 eV/Å. Atoms tagged 0 stayed where the potentials put them, and those tagged 2 moved as one body. The undoped stacks' and crystalline oxides' values were calculated beforehand in the DFT code, with the same PAW files. A threshold shift is the vacuum step of a blank, which is the same stack with a layer of HfO₂, less this stack's.", "check_against_measurements": "This method missed its check: for six elements, differences between mean shifts were 0.32 V off, where 0.25 was allowed and predicting no change gives 0.44. That supports a large change's direction, and not its size. The other quantities are unchecked. No measured shift was compared for Ac. No measured shift was compared for Lu.", "limits": "There is no silicon channel, gate metal or fixed charge, and the layer was put at the interface by hand. The potentials have no explicit long-range electrostatics. PET-MAD's energies favour large dipoles more than r²SCAN's do, so it probably exaggerates differences between layers. The slab's free faces can set its gap. The melt's height is fixed by an assumed volume for each oxide, which the added thickness mostly repeats.", "note": "This is one small glass. Its step scatters from glass to glass by 0.6 to 1.2 V, depending on the layer, so only the mean of many is a prediction. A state's shares are as the DFT code divides it among the atoms, and another division would give other shares.", "zero_of_the_shifts": "The blank only adds HfO₂ to HfO₂, which should shift nothing, yet its vacuum step lies 0.26 ± 0.05 V from that of the stack with no layer, for an unknown cause. So the zero of these shifts is unsure by about that much, and those from the blank were mostly more negative than the measured ones.", "threshold_shift_of_all_cells_V": {"mean": -0.499, "standard_error": 0.071, "cells": 128, "mean_from_the_stack_with_no_layer": -0.234}, "r2SCAN": {"vacuum_step_hafnia_less_silica_eV": -2.011, "slab_gap_eV": 3.314, "highest_filled_state_shares": {"O": 0.96, "Si": 0.04, "Hf": 0.0, "Ac": 0.0, "Lu": 0.0}, "lowest_empty_state_shares": {"O": 0.45, "Si": 0.0, "Hf": 0.55, "Ac": 0.0, "Lu": 0.0}, "threshold_shift_V": 0.15, "largest_force_left_eV_per_angstrom": 0.097, "dopants": {"Ac": {"effective_coordination_number": 6.28, "oxygen_bond_angstrom": 2.577, "share_of_its_oxygens_on_Si": 0.47, "share_of_its_oxygens_on_Hf": 0.53}, "Lu": {"effective_coordination_number": 5.17, "oxygen_bond_angstrom": 2.19, "share_of_its_oxygens_on_Si": 0.45, "share_of_its_oxygens_on_Hf": 0.55}}, "Si_O_Si_bridges": 41, "oxygens_on_one_Si": 14, "O_O_bonds": 0}, "structure_from_the_learned_potentials": {"cell_angstrom": [10.5, 10.5, 30.0], "elements": "O O O O Si O Si O O O O O Si O O Si Si Si O Si Si O O O Si O Si O O Si O O O Si O O O O O Si Si O O Si O O O O O Si Si O O O O O O Si Si O Si O O O Si Si O O Si O O Si O Hf Hf O O O O O O O O O O O O Hf O O Hf Hf O O O Hf Hf O O Hf O Hf Hf O Hf Hf Hf Hf O O Hf O Hf O O O O O O O O O O Hf O O O O Hf Hf Hf Hf O O O O Hf O Hf O O Hf O O Ac O Ac O Ac O O O O O O Ac Lu Ac Lu O O O Ac O", "tags": "01001111001000010100011011110001001000001110110010001011111100011010110121211222221112211222122211121112112111222212111121112122211212222221211111111111111111111111", "positions_angstrom": [[7.958, 3.794, 7.805], [6.268, 8.629, 10.171], [5.118, 6.359, 5.505], [9.864, 5.05, 6.254], [2.928, 9.636, 9.749], [0.729, 2.779, 9.929], [3.083, 4.453, 11.387], [7.986, 2.168, 12.302], [9.252, 0.925, 7.956], [0.346, 1.408, 5.823], [4.637, 3.958, 11.812], [6.62, 9.999, 7.819], [1.799, 3.466, 8.767], [5.679, 4.941, 7.594], [5.818, 0.955, 5.646], [0.065, 7.384, 12.437], [1.825, 1.175, 6.501], [3.082, 7.521, 12.158], [1.164, 7.209, 6.712], [4.845, 2.131, 6.196], [5.746, 4.946, 5.961], [6.432, 3.688, 9.899], [8.349, 10.089, 12.308], [1.703, 10.051, 6.506], [0.921, 1.272, 10.677], [1.612, 7.523, 12.845], [6.77, 7.297, 10.941], [7.069, 4.629, 12.408], [5.318, 7.782, 7.834], [0.31, 5.913, 7.286], [3.46, 8.271, 6.16], [2.017, 3.869, 12.42], [8.858, 8.914, 8.985], [5.643, 9.071, 8.768], [5.707, 6.112, 10.666], [2.117, 8.838, 8.585], [7.311, 4.863, 5.496], [4.976, 3.59, 5.444], [1.847, 2.175, 7.789], [2.095, 8.552, 6.986], [9.381, 7.495, 9.586], [9.724, 0.367, 14.574], [7.735, 0.68, 10.03], [9.296, 1.217, 6.327], [6.922, 7.68, 12.48], [2.976, 3.948, 9.787], [4.357, 10.012, 9.086], [9.771, 6.56, 8.311], [8.132, 6.733, 10.27], [6.4, 3.652, 8.278], [5.002, 7.804, 6.234], [8.697, 2.614, 5.751], [10.451, 7.677, 10.806], [8.28, 0.032, 5.777], [10.289, 0.239, 10.181], [5.963, 0.592, 12.09], [3.144, 6.068, 11.415], [8.998, 0.021, 9.25], [7.504, 0.787, 11.62], [9.834, 8.41, 13.468], [6.719, 10.214, 6.182], [3.318, 1.574, 5.923], [5.481, 2.404, 7.707], [7.658, 9.227, 14.682], [8.934, 9.718, 13.775], [8.514, 4.124, 6.308], [2.311, 0.559, 10.234], [6.064, 8.851, 5.557], [6.027, 4.619, 11.172], [4.227, 7.938, 13.198], [1.253, 4.799, 8.018], [6.85, 3.6, 16.736], [6.273, 2.379, 22.732], [2.645, 8.57, 20.733], [7.737, 2.377, 24.124], [0.138, 7.911, 20.853], [1.103, 0.718, 16.583], [1.019, 5.88, 22.735], [1.02, 9.384, 22.732], [1.022, 2.383, 22.741], [8.995, 9.393, 22.534], [3.784, 7.633, 24.491], [9.916, 2.548, 18.2], [2.333, 0.24, 20.317], [5.071, 1.074, 20.733], [6.59, 4.125, 24.554], [3.747, 9.394, 22.535], [2.168, 10.481, 18.102], [8.146, 0.818, 19.701], [3.782, 4.131, 24.501], [5.16, 7.628, 23.025], [7.742, 5.876, 24.123], [0.191, 9.825, 18.635], [1.345, 7.632, 24.544], [8.998, 2.38, 22.542], [5.154, 0.63, 23.024], [6.424, 1.788, 19.461], [6.805, 7.247, 16.673], [2.899, 3.811, 19.764], [10.404, 0.633, 23.026], [10.32, 0.722, 20.948], [10.162, 4.268, 16.722], [9.518, 2.39, 20.138], [6.595, 7.628, 24.55], [7.281, 5.226, 20.774], [9.445, 9.483, 20.117], [7.742, 9.381, 24.12], [3.258, 1.96, 20.514], [2.946, 8.719, 18.844], [6.172, 0.355, 18.056], [2.492, 5.88, 24.12], [6.269, 9.379, 22.735], [2.49, 2.381, 24.129], [9.03, 4.132, 24.498], [7.169, 2.102, 16.112], [1.338, 0.63, 24.553], [8.79, 6.139, 19.952], [6.348, 4.441, 15.447], [0.143, 5.652, 18.237], [10.473, 4.063, 20.895], [9.029, 0.629, 24.499], [4.51, 7.708, 20.832], [6.173, 6.225, 19.556], [3.352, 3.718, 17.612], [6.587, 0.63, 24.55], [5.726, 3.111, 17.919], [3.78, 0.633, 24.497], [1.341, 4.134, 24.556], [10.407, 7.633, 23.022], [0.339, 5.896, 20.122], [4.097, 5.658, 20.098], [10.406, 4.129, 23.03], [1.646, 3.854, 16.693], [8.997, 5.882, 22.538], [9.034, 7.634, 24.491], [3.749, 5.878, 22.538], [2.491, 9.384, 24.119], [3.747, 2.385, 22.543], [5.154, 4.126, 23.029], [7.685, 3.345, 20.15], [6.271, 5.876, 22.739], [4.949, 1.061, 16.562], [8.079, 4.356, 17.455], [3.741, 10.043, 16.851], [1.484, 1.934, 14.614], [3.108, 8.665, 10.998], [5.509, 8.365, 18.2], [8.18, 8.661, 18.818], [7.673, 6.45, 14.479], [3.426, 1.697, 18.414], [5.302, 0.478, 14.74], [2.253, 6.569, 20.34], [9.449, 6.012, 15.99], [0.716, 1.528, 12.246], [3.98, 5.543, 18.114], [5.981, 2.655, 13.718], [8.45, 6.619, 17.853], [9.861, 3.726, 12.249], [5.778, 9.372, 13.374], [10.119, 3.382, 14.842], [9.84, 5.989, 12.773], [5.299, 4.209, 20.961], [9.09, 0.458, 16.901], [3.941, 2.681, 15.871]]}, "structure_after_r2SCAN": {"cell_angstrom": [10.5, 10.5, 30.0], "elements": "O O O O Si O Si O O O O O Si O O Si Si Si O Si Si O O O Si O Si O O Si O O O Si O O O O O Si Si O O Si O O O O O Si Si O O O O O O Si Si O Si O O O Si Si O O Si O O Si O Hf Hf O O O O O O O O O O O O Hf O O Hf Hf O O O Hf Hf O O Hf O Hf Hf O Hf Hf Hf Hf O O Hf O Hf O O O O O O O O O O Hf O O O O Hf Hf Hf Hf O O O O Hf O Hf O O Hf O O Ac O Ac O Ac O O O O O O Ac Lu Ac Lu O O O Ac O", "tags": "01001111001000010100011011110001001000001110110010001011111100011010110121211222221112211222122211121112112111222212111121112122211212222221211111111111111111111111", "positions_angstrom": [[7.958, 3.794, 7.805], [6.242, 8.599, 10.167], [5.118, 6.359, 5.505], [9.864, 5.05, 6.254], [2.935, 9.624, 9.748], [0.727, 2.751, 9.903], [3.025, 4.433, 11.357], [7.86, 2.032, 12.352], [9.252, 0.925, 7.956], [0.346, 1.408, 5.823], [4.574, 3.948, 11.766], [6.62, 9.999, 7.819], [1.799, 3.466, 8.767], [5.679, 4.941, 7.594], [5.818, 0.955, 5.646], [0.009, 7.253, 12.385], [1.825, 1.175, 6.501], [2.998, 7.479, 12.138], [1.164, 7.209, 6.712], [4.845, 2.131, 6.196], [5.746, 4.946, 5.961], [6.41, 3.631, 9.887], [8.259, 9.946, 12.189], [1.703, 10.051, 6.506], [0.943, 1.234, 10.618], [1.531, 7.521, 12.833], [6.717, 7.224, 10.873], [7.0, 4.546, 12.373], [5.318, 7.782, 7.834], [0.31, 5.913, 7.286], [3.46, 8.271, 6.16], [1.984, 3.799, 12.366], [8.858, 8.914, 8.985], [5.643, 9.071, 8.768], [5.654, 6.046, 10.577], [2.117, 8.838, 8.585], [7.311, 4.863, 5.496], [4.976, 3.59, 5.444], [1.847, 2.175, 7.789], [2.095, 8.552, 6.986], [9.347, 7.483, 9.57], [9.723, 0.127, 14.43], [7.747, 0.695, 10.003], [9.296, 1.217, 6.327], [6.846, 7.55, 12.419], [2.983, 3.94, 9.754], [4.357, 10.012, 9.086], [9.771, 6.56, 8.311], [8.08, 6.702, 10.188], [6.4, 3.652, 8.278], [5.002, 7.804, 6.234], [8.697, 2.614, 5.751], [10.422, 7.626, 10.776], [8.28, 0.032, 5.777], [10.333, 0.186, 10.116], [5.863, 0.465, 11.961], [3.039, 6.052, 11.353], [9.001, 0.012, 9.242], [7.416, 0.698, 11.582], [9.634, 8.177, 13.393], [6.719, 10.214, 6.182], [3.318, 1.574, 5.923], [5.481, 2.404, 7.707], [7.553, 9.151, 14.604], [8.828, 9.553, 13.658], [8.514, 4.124, 6.308], [2.349, 0.569, 10.188], [6.064, 8.851, 5.557], [5.974, 4.572, 11.139], [4.145, 7.806, 13.195], [1.253, 4.799, 8.018], [6.736, 3.284, 16.632], [6.115, 1.98, 22.575], [2.494, 8.168, 20.546], [7.58, 1.977, 23.967], [0.01, 7.522, 20.71], [1.014, 0.351, 16.474], [0.862, 5.48, 22.578], [0.862, 8.984, 22.574], [0.865, 1.983, 22.584], [8.838, 8.993, 22.377], [3.626, 7.234, 24.334], [9.8, 2.18, 18.065], [2.24, -0.148, 20.143], [4.958, 0.694, 20.588], [6.432, 3.726, 24.397], [3.589, 8.994, 22.378], [2.069, 10.089, 17.93], [8.037, 0.432, 19.578], [3.624, 3.732, 24.344], [5.002, 7.228, 22.868], [7.584, 5.477, 23.966], [0.088, 9.43, 18.492], [1.187, 7.233, 24.386], [8.84, 1.981, 22.385], [4.996, 0.23, 22.867], [6.322, 1.398, 19.311], [6.742, 6.933, 16.526], [2.787, 3.448, 19.618], [10.246, 0.233, 22.869], [10.211, 0.342, 20.808], [10.044, 3.938, 16.585], [9.397, 2.003, 19.973], [6.437, 7.228, 24.393], [7.151, 4.842, 20.602], [9.327, 9.107, 19.937], [7.584, 8.982, 23.963], [3.15, 1.577, 20.324], [2.778, 8.285, 18.671], [6.066, -0.004, 17.907], [2.334, 5.48, 23.963], [6.112, 8.979, 22.578], [2.333, 1.981, 23.972], [8.872, 3.732, 24.341], [7.002, 1.782, 15.995], [1.18, 0.23, 24.396], [8.675, 5.746, 19.819], [6.24, 4.179, 15.386], [0.09, 5.274, 18.13], [10.356, 3.656, 20.758], [8.871, 0.23, 24.342], [4.368, 7.322, 20.686], [6.043, 5.838, 19.409], [3.23, 3.397, 17.469], [6.429, 0.23, 24.392], [5.612, 2.771, 17.819], [3.622, 0.233, 24.34], [1.184, 3.734, 24.398], [10.249, 7.233, 22.865], [0.219, 5.499, 19.99], [3.972, 5.28, 19.938], [10.248, 3.73, 22.872], [1.527, 3.465, 16.582], [8.839, 5.483, 22.381], [8.876, 7.234, 24.334], [3.592, 5.478, 22.381], [2.333, 8.985, 23.962], [3.589, 1.985, 22.386], [4.996, 3.726, 22.872], [7.569, 2.963, 19.999], [6.113, 5.476, 22.582], [4.846, 0.767, 16.438], [7.98, 4.011, 17.358], [3.685, 9.69, 16.731], [1.457, 1.649, 14.543], [3.081, 8.67, 11.017], [5.329, 7.989, 18.004], [8.055, 8.292, 18.68], [7.641, 6.232, 14.333], [3.309, 1.346, 18.244], [5.06, 0.281, 14.571], [2.126, 6.174, 20.222], [9.379, 5.719, 15.915], [0.722, 1.421, 12.185], [3.837, 5.228, 17.97], [5.751, 2.515, 13.63], [8.339, 6.282, 17.725], [9.81, 3.543, 12.213], [5.694, 9.243, 13.243], [10.027, 3.111, 14.747], [9.859, 5.821, 12.663], [5.16, 3.816, 20.821], [8.979, 0.093, 16.728], [3.849, 2.406, 15.748]]}, "run_times": ["melt and quench of 2 cells with the learned potential PET-MAD, 64 runs (164 atoms): 3,224 to 7,169 s each on 4 vCPUs (AMD EPYC, Intel Xeon).", "r²SCAN relaxation, 128 runs (164 atoms): 343 to 2,541 s each on 16 vCPUs (AMD EPYC, Intel Xeon).", "HSE06 single point, 4 runs (164 atoms): 760 to 2,092 s each on 16 vCPUs (AMD EPYC, Intel Xeon)."]}